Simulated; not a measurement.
{"formula": "Gd3UO7", "space_group": "P-1", "property": "magnetic ground state among collinear orders", "method": {"name": "r²SCAN+U (U = 1 eV on uranium)", "program": "dft", "known_error": "On oxides and halides of Ce and uranium we have tested it on only two measured magnets, which are too few to give its error."}, "notes": ["The moments are spins alone, and a site's is that within a sphere whose radius is about 0.4 of its atom's shortest bond.", "A label such as Gd1 counts that element's sites, in the structure's order.", "The values with spin–orbit coupling rest on a further run, with no atom moved and the spins started along c. All the others leave it out. A small change in an actinide's spin doesn't show that the coupling matters little.", "The moments on uranium are the spins alone, without the orbital moment, which opposes the spin and is usually as large or larger. The real moments on uranium, and their order, may be quite different, or they may vanish.", "In our tests on UO₂, CeO₂ and CeF₃, the gap in r²SCAN+U was about 1 to 3 eV too narrow (against the measured gaps in Chen and Kaltsoyannis, J. Phys. Chem. C 126, 11426, 2022; Lukens et al., Chemical Science, 2023; and Itoh et al., Journal of Luminescence, 2009).", "With spin–orbit coupling a gap in r²SCAN+U is usually too narrow, so it needn't be nearer the real one than the gap without."], "caution": "Some of these results are doubtful; see the notes after them.", "structure": {"cell": {"a": 6.58, "b": 6.64, "c": 7.823, "alpha": 89.4, "beta": 72.93, "gamma": 81.15}, "sites": [["Gd", "2i", 0.0059, 0.5379, 0.2486], ["Gd", "2i", 0.4622, 0.2737, 0.382], ["Gd", "2i", 0.4805, 0.2634, 0.8908], ["U", "1a", 0, 0, 0], ["U", "1b", 0, 0, 0.5], ["O", "2i", 0.0735, 0.2923, 0.0164], ["O", "2i", 0.084, 0.3011, 0.4501], ["O", "2i", 0.1088, 0.8654, 0.2205], ["O", "2i", 0.3196, 0.9281, 0.4761], ["O", "2i", 0.3528, 0.9368, 0.8769], ["O", "2i", 0.3555, 0.4412, 0.6681], ["O", "2i", 0.3652, 0.4511, 0.153]], "relaxed_in": "r²SCAN+U (U = 1 eV on uranium)", "starting_structure": "a guess, made by putting other elements into another crystal's structure, and relaxing or resizing it with learned potentials"}, "values": {"magnetic_order": "ferrimagnetic", "kind_of_order_is_decided_in_this_method": false, "net_moment_μB_per_formula_unit": 8.0, "magnetisation_T": 0.58, "site_moments_μB": {"Gd1": 6.83, "Gd2": [6.87, -6.87], "Gd3": [6.85, -6.85], "U1": 0.88, "U2": 0.85, "O1": -0.04, "O2": -0.03, "O3": -0.04, "O4": -0.04}, "with_spin_orbit": {"sizes_of_spin_moments_μB": {"Gd": 6.82, "U": 0.79}, "net_spin_moment_μB_per_formula_unit": 7.9}, "without_it_on_the_same_k_points": {"sizes_of_spin_moments_μB": {"Gd": 6.85, "U": 0.86}, "net_spin_moment_μB_per_formula_unit": 8.0}, "list_of_orders": [{"order": "spins opposed in none of the U1–U2 pairs at 3.91 Å, all of the U1–U1 pairs at 6.58 Å, none at 6.64 Å and all of the Gd1–Gd2 pairs at 3.61 Å", "energy_meV_per_magnetic_atom": -2.2}, {"order": "spins opposed in none of the U1–U2 pairs at 3.91 Å, none of the U1–U1 pairs at 6.58 Å, all at 6.64 Å and none of the Gd1–Gd2 pairs at 3.61 Å", "energy_meV_per_magnetic_atom": -1.9}, {"order": "the ground state's order (spins opposed in none of the U1–U2 pairs at 3.91 Å, none of the U1–U1 pairs at 6.58 Å, none at 6.64 Å and half of the Gd1–Gd2 pairs at 3.61 Å)", "energy_meV_per_magnetic_atom": -1.8}, {"order": "spins opposed in all of the U1–U2 pairs at 3.91 Å, all of the U1–U1 pairs at 6.58 Å, none at 6.64 Å and all of the Gd1–Gd2 pairs at 3.61 Å", "energy_meV_per_magnetic_atom": -1.8}, {"order": "parallel spins", "energy_meV_per_magnetic_atom": 0}, {"order": "Gd opposed to U", "energy_meV_per_magnetic_atom": 0.8}]}, "ground_state": {"method": "r²SCAN+U", "program": "dft", "energy_above_hull_meV_per_atom": 0}, "notes_on_the_results": {"notes": ["By their coarse meshes of k-points, the list's energies can be several meV off.", "The magnetic order is undecided, since the lowest states are too close to rank with confidence. One of them has opposed spins and no net moment, and the values are for another. Gd spins are opposed in half of the Gd1–Gd2 pairs at 3.61 Å and in half at 3.66 Å.", "No state is clearly lower than this one, of those found from 54 collinear starts. The list's distances and energies, per Gd or U atom, are from rougher runs with fewer k-points, on the structure relaxed from parallel spins. With the full k-points, and relaxed only where that promised a gain, this state lies 1.8 meV per Gd or U atom below parallel spins. Relaxing this order promised next to no gain, so its structure is the one to which the parallel start relaxed. The list leaves out further states, from −1.8 up.", "The electrons with a U may settle in several states, and this is the lowest that a search found in this cell."]}}